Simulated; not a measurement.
{"formula": "Y8InAl2", "space_group": "Immm", "property": "magnetic ground state among collinear orders", "method": {"name": "r²SCAN", "program": "dft", "known_error": "On metals with no moment on V to Ni or in an f shell in our tests, it told rightly whether a magnet has a net moment or is an antiferromagnet in 4 of 7, gave moments to 7 of 18 that have no magnetic order, and made weak magnets' moments several times too large. Its competing phases and elements may have used any of our builds. Put on one zero, their energies agreed within 0.13 meV per atom in nine of ten, but about one magnetic run in fifty ended in another state."}, "notes": ["The moments are spins alone, and a site's is that within a sphere whose radius is about 0.4 of its atom's shortest bond.", "A label such as Y1 counts that element's sites, in the structure's order.", "r²SCAN can give a metal moments that are too large, or that the real one lacks, and can choose the wrong order."], "caution": "Some of these results are doubtful; see the notes after them.", "structure": {"cell": {"a": 5.006, "b": 8.286, "c": 15.144}, "sites": [["Y", "4g", 0, 0.3043, 0], ["Y", "4i", 0, 0, 0.1501], ["Y", "8l", 0, 0.2155, 0.3427], ["In", "2b", 0, 0.5, 0.5], ["Al", "4j", 0.5, 0, 0.3067]], "relaxed_in": "r²SCAN", "starting_structure": "a calculated one from the Alexandria database"}, "values": {"magnetic_order": "antiferromagnetic", "kind_of_order_is_decided_in_this_method": true, "net_moment_μB_per_formula_unit": 0.0, "site_moments_μB": {"Y1": [0.4, -0.4], "Y2": [0.35, -0.35], "Y3": [0.2, -0.2], "In": [0.08, -0.08]}, "list_of_orders": [{"order": "the ground state's order (spins opposed in none of the Y1–Y1 pairs at 3.24 Å, all of the Y2–Y3 pairs at 3.42 Å, none at 3.44 Å, all of the Y3–Y3 pairs at 3.80 Å, none of the Y2–Y2 pairs at 4.55 Å and none of the Y1–Y1 pairs at 5.01 Å)", "energy_meV_per_magnetic_atom": -7.4}, {"order": "spins opposed in all of the Y1–Y1 pairs at 3.24 Å, all of the Y2–Y3 pairs at 3.42 Å, none at 3.44 Å, all of the Y3–Y3 pairs at 3.80 Å, none of the Y2–Y2 pairs at 4.55 Å and none of the Y1–Y1 pairs at 5.01 Å (0.3 μB on only 3/4 of the Y)", "energy_meV_per_magnetic_atom": -7.1}, {"order": "parallel spins", "energy_meV_per_magnetic_atom": 0}]}, "ground_state": {"method": "r²SCAN", "program": "dft", "energy_above_hull_meV_per_atom": 93}, "notes_on_the_results": {"notes": ["By their coarse meshes of k-points, the list's energies can be several meV off.", "Spins are parallel out to 3.40 Å, and opposed in all of the Y2–Y3 pairs at 3.42 Å and in none at 3.44 Å. The spins form (001) layers 2.3 to 2.9 Å apart, three up and three down.", "This is the lowest state found from 58 collinear starts. The list's distances and energies, per Y, are from rougher runs with fewer k-points, on the structure relaxed from parallel spins. With the full k-points, and relaxed only where that promised a gain, this state lies 7.4 meV per Y below parallel spins. Relaxing this order promised next to no gain, so its structure is the one to which the parallel start relaxed. The list leaves out further states, from +8.9 up."]}}